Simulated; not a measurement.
{"formula": "SrNiAl9", "space_group": "P6_3/mmc", "property": "optical response and colour of a metal", "method": {"name": "r²SCAN", "program": "dft", "known_error": "In our tests on 21 metals, its reflectance near 633 nm missed the measured one by 4 percentage points in the median, but by 19 to 28 in copper, TiN and AuAl₂, and in an earlier test by 38 in VN."}, "notes": ["The spectrum is that of independent particles, without local fields or spin–orbit coupling. The free electrons' damping isn't calculated, but taken as 0.1 eV. The transitions between bands are smeared by 0.1 eV, and their lifetimes, which would smooth peaks and dips, are left out.", "A reflectance is a flat surface's at normal incidence, and the colour is that of its mirror reflection in daylight. They and ε are means over polarisations. The film is free-standing and has that mean ε, and the sunlight is AM1.5G. The sphere is far smaller than the wavelength, and a value for a range is a mean over photon energy. The dip is the lowest clear local minimum from 390 to 750 nm, and its place is only rough.", "The lowest plasmon is taken as the first energy at which ε₁ rises through zero with an ε₂ under 2, or under 5 if that zero is sharp. The strongest peak of energy loss can lie far higher. Over 8 eV ε₁ often grazes zero, so the plasmon can be many eV wide, and another zero could have counted. Its energy hasn't been tested against measurement."], "structure": {"cell": {"a": 7.568, "c": 7.99}, "sites": [["Sr", "2b", 0, 0, 0.25], ["Ni", "2c", "1/3", "2/3", 0.25], ["Al", "6h", 0.5214, 0.0428, 0.25], ["Al", "12k", 0.2108, 0.4216, 0.0137]], "relaxed_in": "r²SCAN", "starting_structure": "a guess, made by putting other elements into another crystal's structure, and relaxing or resizing it with learned potentials"}, "values": {"unscreened_plasma_energy_of_free_electrons_eV": 4.58, "least_unscreened_plasma_energy_over_polarisations_eV": 4.4, "polarisation_of_plasmon_and_onset": "along c", "lowest_plasmon_eV": 14.87, "interband_onset_eV": null, "reflectance_percent": {"450 nm": 73, "550 nm": 68, "633 nm": 68, "650 nm": 68}, "permittivity_at_633_nm": {"ε1": -11, "ε2": 38}, "dip_in_reflectance": {"wavelength_nm": 700, "reflectance_percent": 66}, "interband_ε2": {"0.5 eV": 68, "0.75 eV": 73, "1 eV": 56, "1.25 eV": 58, "1.5 eV": 48, "2 eV": 37, "3 eV": 17, "5 eV": 4.2}, "plasmonic_quality_−ε1/ε2_at_633_nm": 0.29, "colour_CIELAB": {"L*": 86, "a*": 0, "b*": -3, "C*": 3}, "sunlight_absorbed_by_an_opaque_piece_percent": 30, "daylight_through_a_10_nm_film_percent": 11, "width_of_hyperbolic_range_eV": 0.0, "absorption_of_a_small_sphere_in_water_um2_per_um3": {"400 to 700 nm": 7.8, "700 to 1350 nm": 3.0}, "mean_interband_ε2_from_800_to_2500_nm": 61}, "ground_state": {"method": "r²SCAN", "program": "dft", "energy_above_hull_meV_per_atom": 5, "magnetic_order": "none"}, "notes_on_the_results": {"notes": ["The free electrons' plasma energy is 4.58 eV (4.4 across c and 4.9 along c). The plasmon is given for light polarised along c, where the crystal conducts best. That polarisation's ε₁ first rises through zero at 1.06 eV, but with an ε₂ of 36 that is too damped to count as a plasmon. The lowest zero that is sharp, or has little loss, is the plasmon at 14.87 eV.", "Up to 8 eV, the mean ε₂ of the transitions between bands has a local peak of 72 at 0.7 eV. For light polarised along c, the ε₂ of the transitions between bands is already over 1 at 0.3 eV, the lowest energy that is looked at, so no onset is given. A clear window, in which it stays under 1 just above the plasmon, is looked for only where the plasmon lies under 5 eV.", "At 633 nm, by axis, ε is −17 + 43i across c and 0.66 + 29i along c. Depending on the polarisation, it reflects 72% across c and 59% along c, a contrast of 13 points.", "The absorption of a small sphere of it in water has no strong, clear peak between 0.5 and 5 eV, but rises to 74 μm² per μm³ by 5 eV. The sphere's plasmon needs ε₁ near −3.5 and a small ε₂.", "From 1.87 eV to 2.45 eV, ε₁ is negative for one polarisation and positive for another, and that is the widest of several such stretches. But to count as hyperbolic it has to be larger in size than ε₂ in both, and no such range is 0.05 eV wide. Within that stretch it comes nearest at 2.28 eV, where ε is −20 + 30i across c and 4.8 + 32i along c."]}, "run_times": {"this_property": ["r²SCAN single point with independent-particle optics (22 atoms, 6×6×6 k-mesh, 136 empty bands, k·p interpolation between the k-points): 46 min on 4 vCPUs (AMD EPYC)."]}}